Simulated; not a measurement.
{"formula": "Sr6HoSc(BO3)6", "space_group": "R-3", "property": "large polarons", "method": {"name": "r²SCAN, by Fröhlich's model and Feynman's solution of it, from the band masses, the Born charges and the vibrations at Γ", "program": "our DFT code", "known_error": "In our tests on six simple semiconductors and halides, the electrons' coupling lay within 20% of the value that follows from measurements in five (listed by Devreese, arXiv:cond-mat/0004497) and was half of it in CuCl (whose measured phonon we took from memory), and holes, edges of d or f bands and compounds of Pb, Bi or Po weren't tested; none of those tests used our PAW files with 4f in the core."}, "notes": ["With 4f held in the core, the band edges are those of the other electrons, and the real crystal may have a 4f level between them.", "Masses are in electron masses, at the polar phonons' energy from each band edge, and α is the Fröhlich coupling. The model leaves out short-range forces, which can trap a carrier whatever its α.", "Here k is in the reciprocal vectors of the cell that is given.", "The remaining notes are on the crystal's structure and ground state.", "Ho is calculated as trivalent, with its 4f electrons held in the core, so their moment and levels are left out. Its PAW file is pslibrary's, regenerated with an added f projector that was set by agreement with VASP.", "The gap in r²SCAN is usually too narrow, but the 4f levels that are left out, above all Pr's and Tb's, can really lie inside a wide gap, and make the real one narrower still."], "structure": {"cell": {"a": 12.239, "c": 9.258}, "sites": [["Sr", "18f", 0.0425, 0.4698, 0.3092], ["Ho", "3a", 0, 0, 0], ["Sc", "3b", 0, 0, 0.5], ["B", "18f", 0.0574, 0.1965, 0.2379], ["O", "18f", 0.003, 0.2631, 0.1893], ["O", "18f", 0.0375, 0.8744, 0.1462], ["O", "18f", 0.0499, 0.164, 0.3825]], "relaxed_in": "r²SCAN", "starting_structure": "a calculated one from the Open Quantum Materials Database"}, "values": {"electron_frohlich_coupling": 6.26, "electron_polaron_binding_meV": null, "electron_polaron_mass_m_e": null, "hole_frohlich_coupling": null, "hole_polaron_binding_meV": null, "hole_polaron_mass_m_e": null, "mean_longitudinal_polar_phonon_meV": 56}, "ground_state": {"method": "r²SCAN", "program": "our DFT code", "energy_above_hull_meV_per_atom": 0, "magnetic_order_without_4f_moments": "none"}, "notes_on_the_results": {"notes": ["ε∞ is 3.09 and ε₀ is 11.1, and 1/ε∞ − 1/ε₀, as a mean over directions, is 0.234. The longitudinal polar modes that screen most lie between 29 and 167 meV. One mean stands for them only roughly.", "Electrons, at Γ: the conductivity mass is 4.3, and α uses ⟨√m⟩² = 2.7, over 3 bands. Summed over the polar modes, α is 6.26, and with a mean phonon of 56 meV the length √(ħ/2mω) is 5.1 Å. The polaron is bound by 394 meV, and its mass is 35. The bands' mixing, which is left out, would make the polaron heavier. The polaron's binding and mass count as no value, since so strongly coupled a carrier may well trap itself and hop, which a large polaron's model doesn't describe.", "Holes, at a point near k = (0.67, −0.56, 0.17): the conductivity mass is 8.9, and α uses ⟨√m⟩² = 9.7. Summed over the polar modes, α is 12.03, and with a mean phonon of 55 meV the length √(ħ/2mω) is 2.7 Å. The polaron is bound by 1010 meV, and its mass is 3200. With the band's anisotropy, the coupling adds to the polaron's mass, to first order, as α = 14.14 would in a round band. By direction and band, the masses run from about 3.2 to 40 or more, so one mass stands for them only roughly. The polaron's binding and mass are unsure, since so strongly coupled a carrier may well trap itself and hop, which a large polaron's model doesn't describe. None of these numbers for the holes counts as a value, since in some directions their band turns back short of the energy at which its mass is fitted, so that the fitted masses jump from one direction to the next.", "Each band within 0.12 eV of an edge is calculated out to 0.4 Å⁻¹ from it, and interpolated smoothly between the calculated directions. The conductivity mass is from the carriers' mean squared speed in those bands, by Boltzmann's weights. Their kT is set to two fifths of the phonons' energy, so that a parabolic band's current would be carried at that energy.", "For the coupling and the range of masses, a band is taken as a parabola in each direction, which understates α and the polaron's mass where it flattens further out. Where it doesn't reach the phonons' energy, the parabola is fitted where it comes nearest to that, and is rough. In the coupling, a split-off band counts by its Boltzmann factor at 300 K, or is left out if it's over 0.04 eV away and flat in some direction. A polaron's mass is the conductivity mass times the factor that Feynman's whole solution gives for the ellipsoid that best fits its band."]}, "run_times": {"this_property": ["Our DFT code, r²SCAN DFPT Γ-point phonons, permittivity and Born charges with their ground state (32 atoms, 3×3×3 k-mesh): 9.7 min on 16 vCPUs (AMD EPYC).", "Our DFT code, r²SCAN single point with band energies, 2 runs (32 atoms, 3×3×3 k-mesh): 19 s (bands at 77 k-points) and 42 s (bands at 393 k-points) on 16 vCPUs (AMD EPYC).", "Our DFT code, r²SCAN single point with band energies (32 atoms, 3×3×3 k-mesh, bands at 1 k-point): 13 s on 4 vCPUs (AMD EPYC).", "Together these used 2.9 vCPU-hours."]}}